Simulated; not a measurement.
{"step": "CCC* → C2* + C*", "face": "Al₃Sc(111)", "about": "Part of a survey of atoms and small clusters of C, B, Si and P, some with N or O, which a precursor or co-reactant might leave in the thermal atomic layer deposition of Al3Sc on itself. The slab was cut from the crystal at rev-vdW-DF2's lattice (a = 4.094 Å), and is 7.3 Å thick, with its lowest 50% of atoms held and Al and Sc outermost. In rev-vdW-DF2 it had the lowest surface energy of 9 endings of 5 low-index faces that aren't polar, each in its smallest cell, at chemical potentials midway between those of the film's equilibria with its two neighbouring solids. In rev-vdW-DF2's tests of this slab with Cl, CO and an adatom, a finer k-mesh than the energies' moved an energy of adsorption by up to 0.03 eV (2.3%), a wider cell (where the site was the same) by 0.04 eV (2.8%), and more held layers by 0.11 eV (7.6%), where the percentages are of those energies' mean size.", "method": "Plane-wave PAW DFT in our DFT code. rev-vdW-DF2 made the structures and vibrations, from starts that learned potentials proposed, and r²SCAN+rVV10, optB88-vdW and RPBE are single points on those structures. optB88-vdW is close kin to rev-vdW-DF2, so their agreement shows little, and RPBE has no dispersion, so it binds large fragments too weakly. A star marks what is adsorbed. Each fragment is alone in its cell on a clean face, where a film that grows is crowded and rough. Energies are electronic, with no zero-point energy unless they say so. The slab is Al48Sc16, with its lowest 32 atoms held, in a cell of 1.16 nm² by 22.5 Å, with a dipole correction. Its k-mesh is 2×2 shifted for structures and 3×3 shifted for energies, which are extrapolated from a Gaussian smearing of 0.2 eV. Each energy had a search for lower electronic states. rev-vdW-DF2's also tested for a magnet, and the other methods have spin only where it found one. Wavenumbers are with the slab held still, so by the reduced mass the stretch of a bond to one of its atoms is too low, by up to about half where that atom is much the lighter. Reactants and products are each at their lowest found, and apart, from runs that aren't among those timed here. Atoms count as bonded within 1.22 times the sum of their covalent radii plus 0.1 Å, and hollows of different stacking aren't told apart.", "search": "The learned potential PET-MAD began 18 scans and 40 guesses with the bonds half made, and refined the lowest, which it also tried at 24 other places. Another learned potential climbed from 32 copies of the lowest tops. DFT tried 2 of the lowest paths, and a lower one may exist. Moves between sites and conformers are taken to be faster than the step. One calculator jumped between all these structures, which is the likely cause of any warning on its trajectory's energy.", "known_errors": ["Against 15 barriers of small molecules on Ru, Rh, Ir and NiAl, derived from measurements (three are those of functionals that match molecular beams, one of them RPBE), the mean absolute error was 0.41 eV (46% of the mean size) in rev-vdW-DF2, 0.50 (55%) in r²SCAN+rVV10, 0.35 (39%) in optB88-vdW and 0.16 (18%) in RPBE. On average rev-vdW-DF2 put the 7 from the gas 0.56 eV (77%) too low, the 5 splittings on the surface 0.29 eV (31%) too low and the 3 recombinations 0.28 eV (22%) too high. In rev-vdW-DF2, 29 differences between them of over 0.2 eV (0.87 on average) were 58% off, and 86% had the right sign. So rev-vdW-DF2 missed our pass mark (0.2 eV and 25%, with differences under 50% off and 85% right in sign). RPBE met it. Trends between faces are barely tested. No measured case had a halogen, a precursor or a large ligand, or was on Mo or a silicide.", "No measured case had B, Si, P, a bare cluster or a C–C scission, and the error in an energy of formation grows with each atom.", "A random 162 steps were searched again on PET-MAD alone, about three times as hard and from another seed. In rev-vdW-DF2 its top was over 0.1 eV lower (about 14% of a typical barrier) in 24, and that much higher in 11. Only 10 of the lower ones were converged saddles that lead to the products, and those were at most 0.5 eV lower.", "As a test of the program alone, VASP made r²SCAN+rVV10 single points on the same structures for 1099 steps of smaller fragments without spin. Its barriers differed from our DFT code's by a mean 0.004 eV (0.6% of their mean size), and by at most 0.03."], "outcome": "The top is a saddle that was converged on DFT's forces, with a negative curvature along its mode. DFT relaxations from its two sides gave the structures before and after it. Those could stop at 0.05 eV/Å, so either may be a shelf and no true minimum.", "top_above_the_reactants_eV": {"rev-vdW-DF2": 1.06, "r²SCAN+rVV10": 0.95, "optB88-vdW": 1.08, "RPBE": 1.43, "range": "0.48 eV, 42% of their mean size (0.13 eV without RPBE)"}, "reaction_energy_eV": {"rev-vdW-DF2": -0.49, "r²SCAN+rVV10": -0.61, "optB88-vdW": -0.55, "RPBE": -0.11, "range": "0.50 eV, 114% of their mean size (0.12 eV without RPBE)", "signs": "agree"}, "rates": {"about": "By transition-state theory, at kT/h over the highest in free energy of the top and the two sides, with no tunnelling, diffusion or count of equivalent paths. Where two fragments meet, a constant is per site, and is to be multiplied by both coverages. The adsorbate's atoms vibrate harmonically on a rigid slab, with imaginary modes and those under 50 cm⁻¹ raised to that, which understates the entropy of what is loosely bound.", "°C": [200, 300, 400], "forward": {"rev-vdW-DF2_zero_point_change_to_the_top_eV": -0.07, "rev-vdW-DF2_prefactor_over_the_top_at_300_°C_per_s": "8.9e+12", "log10_rate_constant_per_s": {"rev-vdW-DF2": [2.3, 4.2, 5.6], "r²SCAN+rVV10": [3.5, 5.2, 6.4], "optB88-vdW": [2.2, 4.1, 5.5], "RPBE": [-1.6, 1.0, 2.8], "range": [5.1, 4.2, 3.6], "range_without_RPBE": [1.3, 1.1, 0.9]}}, "backward": {"rev-vdW-DF2_zero_point_change_to_the_top_eV": -0.03, "rev-vdW-DF2_prefactor_over_the_top_at_300_°C_per_s": "9.7e+12", "log10_rate_constant_per_s": {"rev-vdW-DF2": [-3.3, -0.4, 1.6], "r²SCAN+rVV10": [-3.3, -0.4, 1.6], "optB88-vdW": [-4.0, -1.0, 1.1], "RPBE": [-3.2, -0.3, 1.7], "range": [0.8, 0.7, 0.6], "range_without_RPBE": [0.7, 0.6, 0.5]}}}, "in_rev-vdW-DF2": {"apart": {"CCC*": "C to 2 Al and 1 Sc (×2); C to 1 Sc", "C*": "C to 4 Al and 2 Sc", "C2*": "C to 2 Al and 2 Sc (×2)"}, "along_the_path": {"before": {"eV_against_the_top_on_the_structures_mesh": -0.6, "parting_C2–C3_Å": 1.45, "bonded": "C to 2 Al and 2 Sc (×3)"}, "top": {"eV_against_the_top_on_the_structures_mesh": 0.0, "parting_C2–C3_Å": 1.82, "bonded": "C to 2 Al and 2 Sc; C to 3 Al and 1 Sc; C to 4 Al and 2 Sc"}, "after": {"eV_against_the_top_on_the_structures_mesh": -1.63, "parting_C2–C3_Å": 3.01, "bonded": "C to 2 Al and 2 Sc (×2); C to 4 Al and 2 Sc"}}, "at_the_top": {"bonds_to_the_slab_Å": {"C1–Al(s)": [1.96, 1.98], "C1–Sc(s)": [2.2, 2.77], "C2–Al(s)": [1.91, 2.35, 2.44], "C2–Sc(s)": [2.38], "C3–Al(s)": [2.12, 2.16, 2.17, 2.26], "C3–Sc(s)": [2.14, 2.21]}, "own_bonds_Å": {"C1–C2": 1.38, "C2–C3": 1.82}, "bader_charge_e": "not given, as its basins were doubtful", "work_function_eV": {"clean": 4.43, "with_it": 4.26}, "d_band_centre_of_the_bonded_atoms_when_clean_eV": 1.94, "largest_move_of_a_slab_atom_Å": 0.59, "wavenumbers_cm-1": "285i 247 269 398 454 530 595 743 1272", "structure_Å": "C1 0.00 0.00 0.24; C2 -0.03 -1.35 -0.05; C3 -1.43 -1.84 -1.11; Sc(s) 0.10 -0.89 -2.38; Sc(s) -0.07 2.16 -0.18; Al(s) -1.94 0.01 -0.12; Al(s) 1.92 0.11 -0.12; Al(s) -0.09 -3.26 0.01; Al(s) -2.87 -1.00 -2.51; Al(s) -1.45 -3.47 -2.47; Sc(s) -3.05 -2.76 -0.07"}}, "doubts": ["Some of these results are doubtful; see the notes after them."], "notes_on_the_results": {"doubts": ["C* has an atom of C sunk below the slab's outer ones, and lies 0.60 eV in rev-vdW-DF2 under its lowest pose without that. Sites under a face weren't sought, so another face's or fragment's may have been missed.", "C2* moves an atom of the slab by 0.87 Å, so it doesn't simply lie on the face as that was cut."]}, "run_times": ["a search for a fragment's poses with the learned potential PET-MAD (67 atoms): 242 s on 16 vCPUs (AMD EPYC).", "a search for a step's saddles with the learned potential PET-MAD (67 atoms): 1,204 s on 16 vCPUs (Intel Xeon).", "rev-vdW-DF2 search for a saddle and its ends in our DFT code, with the learned potential PET-MAD choosing the steps (67 atoms): 361 s on 16 vCPUs (AMD EPYC).", "rev-vdW-DF2 relaxation of a slab in our DFT code (64 atoms): 17 s on 16 vCPUs (AMD EPYC).", "rev-vdW-DF2 single point on a slab in our DFT code, with a search for lower electronic states, 3 runs (64 to 67 atoms): 12 to 140 s each on 16 vCPUs (AMD EPYC).", "r²SCAN+rVV10 single point on a slab in our DFT code, with a search for lower electronic states, 2 runs (64 to 67 atoms): 54 to 69 s each on 16 vCPUs (AMD EPYC).", "optB88-vdW single point on a slab in our DFT code, with a search for lower electronic states, 2 runs (64 to 67 atoms): 29 to 65 s each on 16 vCPUs (AMD EPYC, Intel Xeon).", "RPBE single point on a slab in our DFT code, with a search for lower electronic states, 2 runs (64 to 67 atoms): 19 to 25 s each on 16 vCPUs (AMD EPYC).", "searches for saddles and their ends with a learned potential, and not DFT (67 atoms): 26 s on one shared H100.", "rev-vdW-DF2 force constants of an adsorbate by finite differences in our DFT code (67 atoms): 143 s on 16 vCPUs (AMD EPYC)."]}